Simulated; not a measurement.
{"material": "VNi₂Ga on AlN(000-1)", "family": "contacts to nitride semiconductors", "design": {"semiconductor": "AlN", "face": "(000-1)", "contact": "VNi2Ga"}, "name": "VNi₂Ga on AlN(000-1)", "semiconductor": "AlN", "semiconductor_face": "(000-1)", "contact": "VNi2Ga", "contact_structure": "relaxed from COD 1522462", "contact_space_group": "Fm-3m", "spin": "none, so any magnetic order is left out", "terminating_element": null, "segregated_element": null, "method": "Periodic cells of alternating semiconductor and contact, each with two interfaces and its own orientation of the contact, which takes the strain. The learned potential PET-MAD chose each cell's endings and arrangement. Our DFT code then relaxed all but the semiconductor's middle in r²SCAN (PAW, 480 eV). A barrier joins r²SCAN's Fermi level to the bulk's HSE06 band edges through the electrostatic potential in that middle, with spin–orbit coupling in the valence edge. It is the named face's, and the interface energy is the mean of that face's and the opposite one's. The interface energy is against the bulk semiconductor and the strained contact, whose strain energy is the learned potential's, at the chemical potentials given, which are in the middle of any range that is left free, and against the pure element for any added atoms. That with no reservoir has each cell at the potentials that favour it least, of those that the two crystals allow. A relaxation has settled once its forces are under 0.12 eV/Å and the next step promises under 0.03 eV, or once they are under 0.35 eV/Å and two steps have gained under 0.03 eV.", "check_against_measurements": {"summary": "This method failed its comparison with measurements on such contacts. Against published electron barriers of 13 contacts on GaN and AlN, it was 1.16 eV off (root mean square), though studies of n-type and p-type layers differ by more than that among themselves. Within one study, the difference between two contacts was 1.00 eV off, which is worse than the 0.42 eV of predicting none. AlGaN₂, BN, most compounds and interface energies are unchecked. That comparison came before the search was made to favour stoichiometric faces, and a rerun of most of its cases was still worse than predicting none. The calculated gaps of GaN and AlN are 3.15 and 5.61 eV, against a measured 3.43 (Liu et al., MRS Proceedings) and 6.02 (Physical Review B 82, 075208, 2010). So these values are this method's, and aren't known to be a real contact's.", "properties": {}}, "notes": ["with one cell, the barrier is that of the arrangement found, and another search could give a different one", "on this polar face the barrier is rough, as the potential's slope in the semiconductor's middle is followed in a straight line to the face", "every interface is clean and at 0 K; the search lets the outer 3 to 4 Å of each crystal mix, which for a reactive metal can take up most or all of the contact, as that may be only 11 Å thick", "the search is short and can miss the lowest arrangement, and the barriers have no image lowering or band bending", "the k-mesh is shifted to leave out the zone's centre, so states at a band's very edge aren't sampled; a negative barrier means that the Fermi level lies in the band, and its size is rough", "VASP supplied the band edges' small steps from the k-mesh to the true extrema, and the spin–orbit shift", "in choosing the cells, any more or less N than a stoichiometric face has was priced at whichever end of the semiconductor's range of chemical potentials favours it least", "the search could add or remove outer atoms, so the element that meets the contact needn't be the one that usually ends this face"], "electron_barrier_eV": 2.53, "hole_barrier_eV": 3.08, "hse06_band_gap_eV": 5.61, "interface_energy_J_per_m2": 2.16, "interface_energy_with_no_reservoir_J_per_m2": 2.24, "values_are": "means over the cells", "cells_without_a_result": 0, "barrier_standard_error_eV": 0.27, "barrier_standard_error_is": "from the 0.27 eV by which such a contact's cells usually scatter", "chemical_potentials_against_the_elements_eV": {"Al": -1.63, "N": -1.63, "V": -0.41, "Ni": -0.2, "Ga": -0.41}, "cells": [{"contact_face": "(111)", "contact_strains_percent": [1.2, 1.2], "area_angstrom2": 58.5, "formula": "Al63Ga16N63Ni31V15", "electron_barrier_eV": 2.53, "hole_barrier_eV": 3.08, "interface_energy_J_per_m2": 2.16, "rough_electron_barrier_at_the_opposite_face_eV": 2.16, "k_mesh": [4, 4, 1], "largest_force_eV_per_angstrom": 0.069, "relaxation_settled": true, "thickest_mixed_layer_angstrom": 0.0, "contact_atoms": 62, "contact_atoms_over_3.6_angstrom_from_the_semiconductors": 39, "structure_from_the_learned_potential": {"lattice_angstrom": [[6.212, 5.38, 0.0], [-7.765, 2.69, 0.0], [4.615, 1.846, 35.637]], "species": ["Ni", "Ni", "Ni", "Ni", "V", "V", "V", "V", "Ni", "Ni", "Ni", "Ga", "Ga", "Ga", "Ga", "Ni", "Ni", "Ni", "Ni", "Al", "Al", "Al", "Al", "Al", "Al", "Al", "N", "N", "N", "N", "N", "N", "N", "Al", "Al", "Al", "Al", "Al", "Al", "Al", "N", "N", "N", "N", "N", "N", "N", "Al", "Al", "Al", "Al", "Al", "Al", "Al", "N", "N", "N", "N", "N", "N", "N", "Al", "Al", "Al", "Al", "Al", "Al", "Al", "N", "N", "N", "N", "N", "N", "N", "Al", "Al", "Al", "Al", "Al", "Al", "Al", "N", "N", "N", "N", "N", "N", "N", "Al", "Al", "Al", "Al", "Al", "Al", "Al", "N", "N", "N", "N", "N", "N", "N", "Al", "Al", "Al", "Al", "Al", "Al", "Al", "N", "N", "N", "N", "N", "N", "N", "Al", "Al", "Al", "Al", "Al", "Al", "Al", "N", "N", "N", "N", "N", "N", "N", "Al", "Al", "Al", "Al", "Al", "Al", "Al", "N", "N", "N", "N", "N", "N", "N", "V", "V", "V", "Ni", "Ga", "Ni", "Ni", "Ni", "Ga", "Ga", "Ga", "Ni", "Ni", "Ni", "Ni", "V", "V", "V", "V", "Ni", "Ni", "Ni", "Ni", "Ga", "Ga", "Ga", "Ga", "Ni", "Ni", "Ni", "Ni", "V", "V", "V", "V", "Ni", "Ni", "Ni", "Ni", "Ga", "Ga", "Ga", "Ga"], "cartesian_positions_angstrom": [[1.548, 4.502, -15.173], [-2.211, 5.816, -15.116], [-1.616, 1.753, -15.169], [-5.47, 3.171, -15.118], [-0.805, 3.989, -14.251], [-3.895, 1.38, -14.256], [-4.607, 5.359, -14.219], [6.195, 5.393, -13.99], [3.913, 4.994, -13.178], [-0.05, 6.247, -13.322], [0.82, 2.165, -13.141], [1.553, 4.468, -12.786], [-2.291, 5.77, -12.709], [-1.622, 1.815, -12.733], [-5.395, 3.164, -12.714], [-3.111, 3.588, -12.237], [-0.609, 3.894, -11.956], [2.092, 6.639, -11.957], [3.163, 2.922, -11.938], [-0.001, 0.008, -10.319], [0.016, 5.465, -10.314], [1.465, 2.65, -10.333], [3.182, 5.32, -10.336], [-3.044, 5.291, -10.161], [-4.612, 2.782, -10.166], [-1.658, 2.682, -10.17], [3.097, 3.536, -9.739], [-0.039, 3.615, -9.736], [1.6, 6.291, -9.74], [-1.539, 6.315, -9.681], [-1.53, 0.87, -9.678], [-6.246, 3.576, -9.672], [-3.104, 3.584, -9.462], [-0.008, 3.596, -7.763], [3.1, 3.573, -7.768], [1.569, 6.278, -7.765], [-1.545, 6.294, -7.737], [-1.544, 0.882, -7.737], [-6.228, 3.585, -7.736], [-3.105, 3.585, -7.605], [0.011, 5.384, -7.21], [1.545, 2.696, -7.206], [3.105, 5.367, -7.208], [-1.529, 2.674, -7.161], [-3.104, 5.407, -7.165], [6.212, 5.38, -7.165], [-4.682, 2.675, -7.162], [-4.672, 2.681, -5.248], [-3.105, 5.396, -5.249], [-1.538, 2.681, -5.247], [0.005, 5.379, -5.271], [0.0, -0.0, -5.254], [1.553, 2.694, -5.27], [3.104, 5.376, -5.271], [-6.216, 3.593, -4.689], [3.101, 3.588, -4.692], [-3.106, 3.586, -4.707], [-1.545, 6.275, -4.69], [-1.557, 0.889, -4.689], [0.005, 3.589, -4.692], [1.554, 6.269, -4.692], [-6.212, 3.586, -2.781], [3.106, 3.586, -2.781], [-3.106, 3.586, -2.781], [-1.553, 6.276, -2.781], [-1.553, 0.897, -2.781], [0.0, 3.586, -2.781], [1.553, 6.276, -2.781], [-4.659, 2.69, -2.193], [-3.106, 5.38, -2.193], [-1.553, 2.69, -2.193], [0.0, 5.38, -2.193], [0.0, 0.0, -2.193], [1.553, 2.69, -2.193], [3.106, 5.38, -2.193], [-4.659, 2.69, -0.294], [-3.106, 5.38, -0.294], [-1.553, 2.69, -0.294], [0.0, 5.38, -0.294], [0.0, 0.0, -0.294], [1.553, 2.69, -0.294], [3.106, 5.38, -0.294], [-6.212, 3.586, 0.294], [3.106, 3.586, 0.294], [-3.106, 3.586, 0.294], [-1.553, 6.276, 0.294], [-1.553, 0.897, 0.294], [0.0, 3.586, 0.294], [1.553, 6.276, 0.294], [-6.212, 3.586, 2.193], [3.106, 3.586, 2.193], [-3.106, 3.586, 2.193], [-1.553, 6.276, 2.193], [-1.553, 0.897, 2.193], [0.0, 3.586, 2.193], [1.553, 6.276, 2.193], [-4.659, 2.69, 2.781], [-3.106, 5.38, 2.781], [-1.553, 2.69, 2.781], [0.0, 5.38, 2.781], [0.0, 0.0, 2.781], [1.553, 2.69, 2.781], [3.106, 5.38, 2.781], [-4.656, 2.692, 4.67], [-3.105, 5.384, 4.673], [-1.552, 2.691, 4.679], [0.001, 5.379, 4.669], [-0.001, -0.001, 4.67], [1.559, 2.688, 4.672], [3.102, 5.376, 4.672], [-6.212, 3.582, 5.281], [3.107, 3.585, 5.292], [-3.11, 3.594, 5.282], [-1.549, 6.277, 5.285], [-1.558, 0.889, 5.276], [0.01, 3.586, 5.278], [1.549, 6.278, 5.282], [0.02, 3.574, 7.159], [-1.574, 0.889, 7.156], [-6.206, 3.578, 7.16], [1.54, 6.278, 7.163], [-1.552, 6.281, 7.168], [-3.104, 3.612, 7.168], [3.112, 3.584, 7.183], [-1.548, 2.689, 7.712], [-0.004, 0.011, 7.784], [3.072, 5.381, 7.795], [1.57, 2.662, 7.796], [-4.652, 2.686, 7.792], [-0.007, 5.37, 7.797], [-3.088, 5.408, 7.811], [-1.569, 2.714, 9.558], [-0.063, 0.057, 9.647], [-4.572, 2.722, 9.667], [-0.02, 5.297, 9.668], [1.616, 2.62, 9.678], [3.006, 5.358, 9.676], [-3.061, 5.435, 9.726], [-3.047, 3.637, 10.173], [-1.644, 0.917, 10.173], [0.026, 3.495, 10.197], [3.11, 3.584, 10.258], [-6.182, 3.496, 10.361], [1.448, 6.288, 10.37], [-1.486, 6.373, 10.366], [-0.018, 7.186, 11.59], [-2.011, 1.348, 11.997], [-0.162, 2.893, 12.021], [-2.507, 3.666, 12.045], [3.112, 3.569, 12.28], [-5.752, 3.997, 12.442], [-2.172, 6.626, 12.462], [1.572, 5.651, 12.476], [-0.751, 4.925, 13.364], [-4.007, 2.4, 13.384], [-0.079, 0.764, 13.431], [1.237, 3.323, 13.853], [3.734, 5.35, 13.86], [-3.435, 4.819, 13.939], [-0.038, 7.139, 14.039], [-1.583, 2.688, 14.54], [-5.507, 4.081, 14.864], [1.563, 5.448, 14.891], [-2.348, 6.682, 14.899], [-3.908, 2.338, 15.792], [-0.023, 0.88, 15.806], [-0.781, 4.967, 15.789], [3.084, 3.597, 15.568], [-0.003, 7.197, 16.54], [3.838, 5.848, 16.394], [-3.13, 4.546, 16.502], [0.764, 3.159, 16.387], [-2.338, 6.788, 17.382], [1.515, 5.386, 17.392], [-5.451, 4.078, 17.358], [-1.58, 2.713, 17.118], [3.095, 3.631, 18.077], [-0.813, 4.935, 18.148], [-0.046, 0.962, 18.119], [-3.903, 2.286, 18.145], [-0.115, 7.211, 18.98], [3.843, 5.869, 18.894], [-3.166, 4.549, 19.099], [0.835, 3.154, 18.89], [-2.415, 6.785, 19.887], [1.501, 5.442, 19.867], [-5.461, 4.027, 19.868], [-1.55, 2.756, 19.721]]}, "structure_relaxed_in_r2scan": {"lattice_angstrom": [[6.212, 5.38, 0.0], [-7.765, 2.69, 0.0], [4.644, 1.839, 35.586]], "species": ["Ni", "Ni", "Ni", "Ni", "V", "V", "V", "V", "Ni", "Ni", "Ni", "Ga", "Ga", "Ga", "Ga", "Ni", "Ni", "Ni", "Ni", "Al", "Al", "Al", "Al", "Al", "Al", "Al", "N", "N", "N", "N", "N", "N", "N", "Al", "Al", "Al", "Al", "Al", "Al", "Al", "N", "N", "N", "N", "N", "N", "N", "Al", "Al", "Al", "Al", "Al", "Al", "Al", "N", "N", "N", "N", "N", "N", "N", "Al", "Al", "Al", "Al", "Al", "Al", "Al", "N", "N", "N", "N", "N", "N", "N", "Al", "Al", "Al", "Al", "Al", "Al", "Al", "N", "N", "N", "N", "N", "N", "N", "Al", "Al", "Al", "Al", "Al", "Al", "Al", "N", "N", "N", "N", "N", "N", "N", "Al", "Al", "Al", "Al", "Al", "Al", "Al", "N", "N", "N", "N", "N", "N", "N", "Al", "Al", "Al", "Al", "Al", "Al", "Al", "N", "N", "N", "N", "N", "N", "N", "Al", "Al", "Al", "Al", "Al", "Al", "Al", "N", "N", "N", "N", "N", "N", "N", "V", "V", "V", "Ni", "Ga", "Ni", "Ni", "Ni", "Ga", "Ga", "Ga", "Ni", "Ni", "Ni", "Ni", "V", "V", "V", "V", "Ni", "Ni", "Ni", "Ni", "Ga", "Ga", "Ga", "Ga", "Ni", "Ni", "Ni", "Ni", "V", "V", "V", "V", "Ni", "Ni", "Ni", "Ni", "Ga", "Ga", "Ga", "Ga"], "cartesian_positions_angstrom": [[1.578, 4.514, -15.131], [-2.26, 5.776, -15.139], [-1.626, 1.808, -15.192], [-5.418, 3.167, -15.128], [-0.799, 4.021, -14.199], [-3.869, 1.378, -14.206], [-4.637, 5.35, -14.162], [6.203, 5.387, -13.95], [3.901, 5.005, -13.055], [-0.071, 6.239, -13.157], [0.832, 2.184, -13.056], [1.554, 4.476, -12.765], [-2.333, 5.795, -12.739], [-1.582, 1.822, -12.769], [-5.42, 3.132, -12.732], [-3.116, 3.584, -12.398], [-0.618, 3.909, -11.944], [2.121, 6.645, -11.939], [3.144, 2.9, -11.915], [-0.002, 0.005, -10.381], [0.014, 5.485, -10.341], [1.448, 2.643, -10.342], [3.197, 5.311, -10.35], [-3.033, 5.285, -10.193], [-4.611, 2.8, -10.2], [-1.672, 2.676, -10.206], [3.097, 3.53, -9.717], [-0.047, 3.621, -9.72], [1.606, 6.296, -9.724], [-1.544, 6.319, -9.672], [-1.523, 0.873, -9.67], [-6.25, 3.57, -9.665], [-3.104, 3.585, -9.465], [-0.012, 3.599, -7.793], [3.1, 3.57, -7.793], [1.571, 6.279, -7.796], [-1.546, 6.296, -7.765], [-1.54, 0.883, -7.765], [-6.231, 3.581, -7.762], [-3.105, 3.585, -7.631], [0.01, 5.387, -7.199], [1.542, 2.694, -7.196], [3.107, 5.368, -7.198], [-1.532, 2.675, -7.152], [-3.103, 5.405, -7.154], [6.211, 5.38, -7.152], [-4.681, 2.678, -7.153], [-4.672, 2.682, -5.258], [-3.105, 5.395, -5.258], [-1.54, 2.682, -5.257], [0.004, 5.379, -5.283], [-0.0, -0.0, -5.262], [1.551, 2.693, -5.282], [3.104, 5.377, -5.283], [-6.215, 3.593, -4.68], [3.101, 3.589, -4.683], [-3.106, 3.587, -4.693], [-1.545, 6.276, -4.68], [-1.557, 0.89, -4.679], [0.004, 3.59, -4.683], [1.554, 6.27, -4.683], [-6.212, 3.586, -2.781], [3.106, 3.586, -2.781], [-3.106, 3.586, -2.781], [-1.553, 6.276, -2.781], [-1.553, 0.897, -2.781], [0.0, 3.586, -2.781], [1.553, 6.276, -2.781], [-4.659, 2.69, -2.193], [-3.106, 5.38, -2.193], [-1.553, 2.69, -2.193], [0.0, 5.38, -2.193], [0.0, 0.0, -2.193], [1.553, 2.69, -2.193], [3.106, 5.38, -2.193], [-4.659, 2.69, -0.294], [-3.106, 5.38, -0.294], [-1.553, 2.69, -0.294], [0.0, 5.38, -0.294], [0.0, 0.0, -0.294], [1.553, 2.69, -0.294], [3.106, 5.38, -0.294], [-6.212, 3.586, 0.294], [3.106, 3.586, 0.294], [-3.106, 3.586, 0.294], [-1.553, 6.276, 0.294], [-1.553, 0.897, 0.294], [0.0, 3.586, 0.294], [1.553, 6.276, 0.294], [-6.212, 3.586, 2.193], [3.106, 3.586, 2.193], [-3.106, 3.586, 2.193], [-1.553, 6.276, 2.193], [-1.553, 0.897, 2.193], [0.0, 3.586, 2.193], [1.553, 6.276, 2.193], [-4.659, 2.69, 2.781], [-3.106, 5.38, 2.781], [-1.553, 2.69, 2.781], [0.0, 5.38, 2.781], [0.0, 0.0, 2.781], [1.553, 2.69, 2.781], [3.106, 5.38, 2.781], [-4.658, 2.692, 4.681], [-3.107, 5.385, 4.683], [-1.554, 2.69, 4.692], [0.0, 5.379, 4.68], [-0.002, -0.001, 4.681], [1.559, 2.689, 4.681], [3.1, 5.376, 4.681], [-6.213, 3.584, 5.266], [3.106, 3.588, 5.281], [-3.111, 3.596, 5.268], [-1.55, 6.277, 5.272], [-1.56, 0.888, 5.264], [0.01, 3.587, 5.264], [1.549, 6.278, 5.271], [0.023, 3.574, 7.163], [-1.577, 0.886, 7.164], [-6.208, 3.579, 7.165], [1.542, 6.276, 7.171], [-1.552, 6.282, 7.175], [-3.109, 3.615, 7.173], [3.111, 3.588, 7.194], [-1.55, 2.691, 7.673], [-0.004, 0.013, 7.754], [3.073, 5.381, 7.782], [1.571, 2.664, 7.773], [-4.655, 2.685, 7.759], [-0.008, 5.369, 7.769], [-3.092, 5.41, 7.785], [-1.572, 2.72, 9.537], [-0.054, 0.058, 9.646], [-4.587, 2.711, 9.66], [-0.026, 5.3, 9.667], [1.625, 2.618, 9.688], [3.007, 5.358, 9.706], [-3.073, 5.448, 9.734], [-3.054, 3.638, 10.118], [-1.639, 0.933, 10.138], [0.023, 3.488, 10.158], [3.105, 3.588, 10.256], [-6.18, 3.5, 10.313], [1.447, 6.285, 10.326], [-1.495, 6.369, 10.313], [-0.022, 7.169, 11.611], [-1.924, 1.416, 11.98], [-0.203, 2.907, 11.998], [-2.648, 3.688, 12.011], [3.112, 3.55, 12.383], [-5.631, 3.938, 12.45], [-2.191, 6.638, 12.463], [1.523, 5.575, 12.458], [-0.795, 4.931, 13.333], [-3.993, 2.299, 13.372], [-0.005, 0.78, 13.395], [1.115, 3.247, 13.872], [3.767, 5.476, 13.853], [-3.336, 4.701, 14.011], [-0.043, 7.121, 14.044], [-1.575, 2.673, 14.514], [-5.493, 4.085, 14.819], [1.559, 5.402, 14.81], [-2.38, 6.709, 14.853], [-3.937, 2.361, 15.771], [-0.045, 0.878, 15.785], [-0.786, 4.97, 15.758], [3.069, 3.606, 15.54], [-0.015, 7.199, 16.528], [3.821, 5.861, 16.366], [-3.118, 4.549, 16.507], [0.746, 3.148, 16.378], [-2.346, 6.792, 17.367], [1.518, 5.372, 17.316], [-5.437, 4.078, 17.348], [-1.588, 2.696, 17.153], [3.098, 3.622, 18.041], [-0.806, 4.945, 18.121], [-0.022, 0.955, 18.11], [-3.891, 2.285, 18.119], [-0.088, 7.221, 18.974], [3.876, 5.866, 18.862], [-3.142, 4.547, 19.11], [0.83, 3.148, 18.865], [-2.381, 6.778, 19.894], [1.524, 5.436, 19.788], [-5.421, 4.042, 19.884], [-1.54, 2.752, 19.762]]}}], "notes_on_the_results": {"notes": ["the search could add or remove atoms at the chemical potentials given, as if from a reservoir, and the interface energy includes what that gained; had the two crystals been their only source, with pure elements left over, the same cells would give 2.24 J/m², or less if those elements reacted in turn"]}, "run_times": ["structure search with the learned potential PET-MAD (188 atoms): 627 s on 16 vCPUs (Intel Xeon).", "r²SCAN relaxation in our DFT code (188 atoms): 310 s on 16 vCPUs (Intel Xeon).", "r²SCAN single point in our DFT code (188 atoms): 3,420 s on 16 vCPUs (Intel Xeon)."]}